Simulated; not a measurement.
{"formula": "SrAuZnGa2", "space_group": "I-4m2", "property": "Mössbauer parameters", "of": {"nucleus": "197Au"}, "method": {"name": "r²SCAN", "program": "dft", "known_error": "Those of linear gold(I) were 11 to 38% too small, and those of square-planar gold(III) up to 1.9 mm/s off, most of all where the measured one is near zero."}, "notes": ["Spin–orbit coupling is left out, which can move the gradients at and beside Au. In our tests it moved some heavy elements' by next to nothing, and Bi's in Bi₂Se₃ by over half.", "The line was fitted to shifts from −1.47 to +2.45 mm/s, so one outside that range may be further off."], "structure": {"cell": {"a": 4.433, "c": 10.591}, "sites": [["Sr", "2a", 0, 0, 0], ["Au", "2c", 0, 0.5, 0.25], ["Zn", "2d", 0, 0.5, 0.75], ["Ga", "4e", 0, 0, 0.3781]], "relaxed_in": "r²SCAN", "starting_structure": "a calculated one from the Alexandria database"}, "values": {"sites": {"Au": {"isomer_shift_mm_per_s": null, "quadrupole_splitting_mm_per_s": -0.14, "Vzz_1e21_V_per_m2": -1.29, "asymmetry": 0, "Vzz_axis": "along c"}}}, "ground_state": {"method": "r²SCAN", "program": "dft", "energy_above_hull_meV_per_atom": 33, "magnetic_order": "none"}, "notes_on_the_results": {"notes": ["The parameters are for atoms at rest. Velocities are for the γ ray of 77.3 keV. The splitting has the sign of eQVzz, for the ground level's tabulated quadrupole moment Q of +547 mb (Stone, IAEA, INDC(NDS)-0833, 2021).", "At Au the isomer shift comes out as +3.47 mm/s.", "At Au, a coarser mesh of k-points changes the quadrupole splitting by 0.03 mm/s.", "By Löwdin's projections in the DFT code, Au's d orbitals hold 9.60 electrons, and dxy + dx²−y² − (dxz + dyz)/2 − dz² is +0.01, with z along the axis of Vzz. These counts move charge from anions to cations, so they compare only between sites with like neighbours, and to about 0.03 electron. A positive imbalance makes Vzz more positive, but uneven p orbitals, which aren't counted, often outweigh it.", "The isomer shift is against a source in Pt, from the density at the nucleus by a straight line that is fitted to the measured shifts of 12 sites. It misses those by nearly a fifth of their range, so the shift isn't given as a value."]}, "run_times": {"this_property": ["r²SCAN single point with electric field gradients (5 atoms, 4,000 k-points): 43 s on 4 vCPUs (Intel Xeon).", "r²SCAN single point with electric field gradients on a coarser k-mesh as a check (5 atoms, 1,944 k-points): 41 s on 4 vCPUs (Intel Xeon).", "r²SCAN single point (5 atoms, 864 k-points): 21 s on 4 vCPUs (AMD EPYC).", "Together these used 7.0 vCPU-minutes."]}}